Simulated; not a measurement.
{"formula": "RuTa3S8", "space_group": "Imm2", "property": "relaxed structure and formation energy", "method": {"name": "r²SCAN+rVV10", "program": "dft", "known_error": "On layered crystals in our tests, it missed measured formation enthalpies by 0.08 eV per atom and volumes by 1.9% on average. Its competing phases and elements may have used any of our builds. Put on one zero, their energies agreed within 0.13 meV per atom in nine of ten, but about one magnetic run in fifty ended in another state."}, "notes": ["A learned potential took the relaxation's first steps, and DFT finished it. No distortion of lower symmetry was looked for, except any that an order of spins or orbitals brings, so the crystal may be unstable against one.", "The values with spin–orbit coupling rest on a further run, with no atom moved and the spins started along c. All the others leave it out.", "The hull is built from a list of measured and predicted phases of these elements, in the same method. Most of those were relaxed by a learned potential and then loosely by DFT, which in a few left the potential's cell as it was.", "In our tests the cohesive energies of 22 transition metals missed by 0.4 eV per atom on average, and a compound carries its elements' errors in proportion.", "The states at the Fermi level are averaged over about 0.1 eV.", "A label such as Ta1 counts that element's sites, in the structure's order.", "The formation energy is relative to hcp Ru, bcc Ta and orthorhombic S₈.", "Our list of phases has no other structure of this formula, so none was compared.", "r²SCAN+rVV10 can give a metal moments that are too large, or that the real one lacks, and can choose the wrong order."], "structure": {"cell": {"a": 3.326, "b": 24.214, "c": 5.633}, "sites": [["Ru", "2a", 0, 0, 0], ["Ta", "2b", 0, 0.5, -0.0073], ["Ta", "4d", 0, 0.2503, 0.0081], ["S", "4d", 0, 0.0639, 0.3253], ["S", "4d", 0, 0.1849, 0.6748], ["S", "4d", 0, 0.3142, 0.6732], ["S", "4d", 0, 0.4397, 0.3386]], "relaxed_in": "r²SCAN+rVV10", "before_relaxation": {"source": "a calculated one, made by putting other elements into a structure from the Materials Project or the Crystallography Open Database and relaxing it with the learned potential PET-OMat", "space_group": "Imm2", "cell": {"a": 3.348, "b": 26.917, "c": 5.644}, "sites": [["Ru", "2a", 0, 0, 0], ["Ta", "2b", 0, 0.5, 0.0027], ["Ta", "4d", 0, 0.25, 0.0226], ["S", "4d", 0, 0.0573, 0.3313], ["S", "4d", 0, 0.1914, 0.6875], ["S", "4d", 0, 0.3084, 0.6873], ["S", "4d", 0, 0.445, 0.3475]]}}, "values": {"formation_energy_eV_per_atom": -1.042, "energy_above_hull_meV_per_atom": 50, "cohesive_energy_eV_per_atom": 5.74, "band_gap_eV": 0.0, "states_at_fermi_level_per_eV_per_atom": 0.28, "unenhanced_sommerfeld_coefficient_mJ_per_K2_per_mol_of_atoms": 0.67, "density_g_per_cm3": 6.59, "volume_Å3_per_atom": 18.9, "magnetic_order": "antiferromagnetic", "kind_of_order_is_decided_in_this_method": true, "net_moment_μB_per_formula_unit": 0.0, "formation_energy_with_spin_orbit_eV_per_atom": -1.039, "band_gap_with_spin_orbit_eV": 0.0, "states_at_fermi_level_with_spin_orbit_per_eV_per_atom": 0.23, "dimensions_of_bonding": 2, "is_polar": true, "nearest_neighbours_Å": {"Ru–S": 2.39, "Ta–S": 2.44}, "neighbours": {"Ru": "6 S (4 at 2.39 and 2 at 2.40 Å) and 4 Ta (2 at 3.24 and 2 at 3.31 Å) [RuS₆ trigonal prism]", "Ta1": "6 S (2 at 2.44 and 4 at 2.46 Å), 4 Ru (2 at 3.24 and 2 at 3.31 Å) and 2 Ta at 3.33 Å [TaS₆ trigonal prism]", "Ta2": "6 S (1 at 2.44, 3 at 2.46 and 2 at 2.47 Å) and 6 Ta (4 at 3.27 and 2 at 3.33 Å) [TaS₆ trigonal prism]", "S1": "1 Ru at 2.40 Å and 2 Ta at 2.46 Å", "S2 and S3": "3 Ta at 2.44 to 2.47 Å", "S4": "2 Ru at 2.39 Å and 1 Ta at 2.44 Å"}, "shortest_distances_of_other_pairs_Å": {"Ru–Ru": 3.33}, "lowest_mixture_of_other_formulas": [{"formula": "TaS2", "space_group": "P6_3/mmc", "share_of_atoms": 0.75, "formation_energy_eV_per_atom": -1.209, "structure_is_from": "the Materials Project"}, {"formula": "RuS2", "space_group": "Pa-3", "share_of_atoms": 0.25, "formation_energy_eV_per_atom": -0.74, "structure_is_from": "the Materials Project"}], "energy_above_that_mixture_meV_per_atom": 50}, "notes_on_the_results": {"notes": ["Through its 6 S, Ru shares edges with 2 Ru and 4 Ta. Through its 6 S, Ta1 shares edges with 4 Ru and 2 Ta. Through its 6 S, Ta2 shares edges with 6 Ta.", "The strongest bonds, judged by their lengths, form layers, and the shortest contact between those is S–S at 3.49 Å."]}, "run_times": {"relaxation_and_ground_state": ["The learned potential PET-MAD, first guess at the structure, which DFT may not use (12 atoms): 12 s on 4 vCPUs (AMD EPYC).", "r²SCAN+rVV10 single point, 18 runs: from 9 s (12 atoms, 240 k-points, light settings) to 2.9 min (24 atoms, 120 k-points, spin-polarised, light settings) on 4 vCPUs, summing to 22 min.", "r²SCAN+rVV10 single point, 3 runs (spin-polarised, light settings): from 3 s (12 atoms, 240 k-points) to 5 s (24 atoms, 144 k-points) on one H100 GPU, summing to 14 s.", "r²SCAN+rVV10 single point, 2 runs (spin-polarised, light settings): 9 s (12 atoms, 192 k-points) and 5.7 min (24 atoms, 120 k-points) on 16 vCPUs.", "r²SCAN+rVV10 relaxation, 2 runs (12 atoms, spin-polarised): 1.9 min (405 k-points, 4 steps) and 2.3 min (192 k-points, 8 steps) on 16 vCPUs (Intel Xeon).", "r²SCAN+rVV10 relaxation, 3 runs (spin-polarised): from 6 s (24 atoms, 324 k-points, 2 steps) to 8 s (24 atoms, 144 k-points, 8 steps) on one H100 GPU, summing to 20 s.", "r²SCAN+rVV10 single point (24 atoms, 120 k-points, spin-polarised, light settings): 25 s on one H100 GPU.", "r²SCAN+rVV10 single point with band energies (24 atoms, 324 k-points, bands at 138 k-points, spin-polarised): 93 s on 16 vCPUs (AMD EPYC).", "r²SCAN+rVV10 single point with density of states (24 atoms, 45 k-points, 360-point k-mesh for the density of states, spin-polarised): 68 s on 16 vCPUs (Intel Xeon).", "r²SCAN+rVV10+SOC single point with density of states, 2 runs (24 atoms, 45 k-points, 360-point k-mesh for the density of states): 9.0 to 9.6 min each on 16 vCPUs (AMD EPYC).", "r²SCAN+rVV10+SOC single point with density of states (24 atoms, 45 k-points, 360-point k-mesh for the density of states): 10 min on 32 vCPUs (AMD EPYC).", "Together these used 15 vCPU-hours and 59 s of an H100."]}}